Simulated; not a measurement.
{"material": "amorphous Zr₀.₈Si₀.₂O₂ on monolayer WS₂", "family": "amorphous insulators on monolayer channels", "design": {"channel": "WS2", "host": "Zr", "guest": "Si", "share": 0.2, "nitrogen": 0}, "what": "one periodic stack of amorphous Zr₀.₈Si₀.₂O₂ and monolayer WS₂, with two interfaces", "formula": "W12Zr32H8O84S24Si8", "method": "A stack is periodic, with one perfect trigonal prismatic sheet of 12 formula units between the two faces of a film of the insulator. The film was melted and quenched alone by the learned potential PET-MAD, with every mass set to 25 u, and four hydrogens on each face, which extra anions balance (two H₂O in an oxide). Restraints kept it within 21 Å, the anions apart, and each hydrogen on an anion near its face. That potential, with D3's dispersion, laid the sheet on the film and set the stack's height. Then r²SCAN+rVV10 relaxed its atoms for up to about eight steps at Γ, and r²SCAN at one other k-point lined up the sheet and the film's middle by the potentials at their atoms. The insulator's edges are medians over 6 cells of the glass alone, which PET-MAD quenched and r²SCAN relaxed. They are from PBE0 with 1/ε∞ of exact exchange, in one snapshot of PET-MAD's zero-point and 300 K vibrations. The sheet is cut from the 2H crystal, as r²SCAN+rVV10 relaxes that. Its edges are the free sheet's in HSE06, each moved as spin–orbit coupling moves r²SCAN's. The code is our DFT code, but for the crystal, the spin–orbit shifts and the glass's ε∞, which are VASP's.", "check_against_measurements": {"summary": "This method failed its check, against 20 barriers for holes by photoemission on MoS₂ and WS₂ of one or more layers. A change of insulator was 1.31 eV off (root mean square), where 0.5 was allowed and predicting no change gives 1.28. The values were 1.0 eV off, and the worst, one each of TiO₂ and ZnO, 2.5 eV. Three changes of channel on silica were 0.95 eV off, against 0.57. Six conduction edges by internal photoemission were from 0.4 eV too low to 1.4 eV too high. These figures are from before hydrogen was tethered to the anions in the melt. The channel's gap, which the barrier for electrons subtracts, is unchecked, as are the density, the permittivity and the bonds.", "properties": {}}, "caveats": ["The barriers rest on the dipoles of the film's faces, which the potential and the assumed amount of hydrogen set, and the standard errors leave that out. The potential feels no long-range field, and nothing keeps a film unpolarised. So a stack's barriers are for the film's middle, between faces whose own can differ by 2 eV. An insulator that is grown on a sheet may meet it quite differently, and its screening of the sheet's gap isn't included.", "A stack has a gap if r²SCAN gives it over 0.3 eV at its one k-point. The others are averaged in, and the mean is unsound if they are the majority.", "By our own rule, a cell is partly crystallised if its cations' strongest Bragg peak is over half a perfect crystal's. Glassy ones have 0.15 to 0.4 of it, and some lie between.", "The hybrid's gaps of these glasses can miss those of real films by about 2 eV either way. Silica's is 9.9 eV against a measured 8.9 (Afanas'ev and Stesmans, 2000).", "The quick quench leaves defects in some films, such as molecules of water, or silicon with under four anions."], "against_photoemission": "This very pair wasn't compared. In the check's ZrO₂ on monolayer WS₂, the barrier for holes is 0.57 eV below one group's measured value. This design may miss by another amount.", "this_stack": {"electron_barrier_ev": 1.474, "hole_barrier_ev": 2.538, "r2scan_gap_at_one_k_point_ev": 2.499}, "mean_of_all_stacks": {"electron_barrier_ev": 1.439, "hole_barrier_ev": 2.573, "percent_with_a_gap": 100.0}, "partly_crystallised": false, "strongest_bragg_peak_of_the_cations": 0.295, "closest_pair_across_without_hydrogen": {"atoms": "S–O", "angstrom": 3.07}, "hydrogens_on_no_anion": 0, "quench_ps": 13.8, "structure_from_learned_potential": {"lattice_angstrom": [[10.97, 0.0, 0.0], [-5.485, 9.5, 0.0], [0.0, 0.0, 25.301]], "sites_fractional": [["W", 0.1573, 0.65, 0.0628], ["S", 0.8239, 0.3174, 0.0014], ["S", 0.8258, 0.3177, 0.1248], ["W", 0.3244, 0.9841, 0.0634], ["S", 0.9905, 0.6512, 0.0017], ["S", 0.9915, 0.65, 0.1251], ["W", 0.1576, 0.15, 0.0634], ["S", 0.8227, 0.8154, 0.0045], ["S", 0.8243, 0.8176, 0.1262], ["W", 0.3243, 0.4835, 0.0628], ["S", 0.9902, 0.1488, 0.0014], ["S", 0.9917, 0.152, 0.1251], ["W", 0.4914, 0.8177, 0.0635], ["S", 0.158, 0.4841, 0.0007], ["S", 0.1574, 0.4824, 0.1236], ["W", 0.4911, 0.3169, 0.0637], ["S", 0.1565, 0.9824, 0.002], ["S", 0.1581, 0.9843, 0.1255], ["W", 0.656, 0.6488, 0.0648], ["S", 0.3247, 0.3166, 0.0015], ["S", 0.3239, 0.3177, 0.125], ["W", 0.8241, 0.9846, 0.0642], ["S", 0.4921, 0.6511, 0.0019], ["S", 0.4883, 0.65, 0.1254], ["W", 0.6576, 0.1504, 0.0635], ["S", 0.3244, 0.8173, 0.0015], ["S", 0.3239, 0.817, 0.1245], ["W", 0.8239, 0.4838, 0.0635], ["S", 0.4911, 0.1505, 0.0017], ["S", 0.4911, 0.1504, 0.1254], ["W", 0.9914, 0.8167, 0.0644], ["S", 0.6573, 0.4844, 0.0021], ["S", 0.6575, 0.4828, 0.126], ["W", 0.991, 0.3167, 0.0625], ["S", 0.6585, 0.984, 0.0018], ["S", 0.6576, 0.9846, 0.1256], ["Si", 0.0784, 0.7234, 0.5453], ["O", 0.507, 0.8866, 0.7519], ["O", 0.9775, 0.0889, 0.4671], ["Zr", 0.7021, 0.2917, 0.7394], ["O", 0.8101, 0.7704, 0.7943], ["Zr", 0.1087, 0.1445, 0.3968], ["O", 0.375, 0.5613, 0.6963], ["O", 0.8681, 0.8762, 0.6551], ["O", 0.6183, 0.4136, 0.7567], ["O", 0.968, 0.5418, 0.6545], ["Zr", 0.5726, 0.8833, 0.5533], ["O", 0.887, 0.0442, 0.5711], ["O", 0.7121, 0.7727, 0.5578], ["Zr", 0.5817, 0.5647, 0.3353], ["Zr", 0.5308, 0.0477, 0.4344], ["Zr", 0.2616, 0.9269, 0.3446], ["O", 0.5055, 0.6265, 0.8036], ["O", 0.6764, 0.9516, 0.8527], ["O", 0.1127, 0.8065, 0.6026], ["O", 0.0633, 0.8019, 0.298], ["O", 0.2696, 0.2916, 0.4505], ["O", 0.4412, 0.6294, 0.3264], ["O", 0.0732, 0.2583, 0.8442], ["O", 0.8849, 0.2596, 0.5192], ["O", 0.8764, 0.3513, 0.7811], ["O", 0.9767, 0.5869, 0.4508], ["O", 0.6748, 0.7037, 0.7155], ["O", 0.1187, 0.8215, 0.4056], ["Zr", 0.5065, 0.5088, 0.7452], ["O", 0.9401, 0.1451, 0.3673], ["O", 0.2344, 0.5297, 0.4539], ["O", 0.6936, 0.3668, 0.6616], ["Zr", 0.6487, 0.6894, 0.6338], ["O", 0.3389, 0.3051, 0.7249], ["Si", 0.1365, 0.715, 0.8286], ["O", 0.9521, 0.7489, 0.5217], ["Zr", 0.6285, 0.83, 0.7897], ["O", 0.1773, 0.388, 0.761], ["Zr", 0.3804, 0.0262, 0.7856], ["O", 0.2738, 0.9203, 0.7195], ["O", 0.0093, 0.7436, 0.8447], ["Zr", 0.3336, 0.0027, 0.5523], ["O", 0.5935, 0.915, 0.2595], ["O", 0.7579, 0.7795, 0.4511], ["O", 0.7146, 0.1268, 0.6968], ["O", 0.123, 0.5837, 0.8629], ["O", 0.1542, 0.6132, 0.2186], ["O", 0.4622, 0.6779, 0.6012], ["Si", 0.8863, 0.1124, 0.5131], ["Zr", 0.5005, 0.8277, 0.3274], ["O", 0.9715, 0.7845, 0.7192], ["Zr", 0.8486, 0.0651, 0.6694], ["O", 0.4123, 0.1139, 0.398], ["O", 0.7982, 0.6284, 0.6145], ["O", 0.6369, 0.9979, 0.3821], ["Zr", 0.4247, 0.2352, 0.3221], ["O", 0.5431, 0.4905, 0.6575], ["O", 0.9776, 0.27, 0.6475], ["O", 0.8974, 0.9668, 0.2584], ["O", 0.0708, 0.5739, 0.5431], ["Zr", 0.9038, 0.7193, 0.4287], ["O", 0.4771, 0.9737, 0.5064], ["Zr", 0.1927, 0.687, 0.4369], ["O", 0.1262, 0.3101, 0.5457], ["O", 0.6245, 0.2449, 0.4694], ["Zr", 0.1618, 0.1827, 0.7827], ["Zr", 0.9462, 0.8812, 0.5792], ["O", 0.7261, 0.6571, 0.268], ["O", 0.4696, 0.5314, 0.4222], ["O", 0.9481, 0.421, 0.2947], ["O", 0.8019, 0.6434, 0.3614], ["O", 0.3102, 0.7508, 0.6659], ["O", 0.1109, 0.6412, 0.7681], ["O", 0.2829, 0.8599, 0.833], ["Zr", 0.1132, 0.7341, 0.6939], ["Zr", 0.8224, 0.4045, 0.4841], ["O", 0.4581, 0.9518, 0.6003], ["O", 0.1968, 0.4993, 0.6263], ["O", 0.4771, 0.4082, 0.283], ["O", 0.5503, 0.3796, 0.3761], ["O", 0.3707, 0.8502, 0.3984], ["O", 0.8174, 0.4124, 0.5706], ["O", 0.2122, 0.8151, 0.5067], ["Zr", 0.497, 0.3256, 0.4547], ["O", 0.1248, 0.5778, 0.3659], ["O", 0.5958, 0.1501, 0.8051], ["O", 0.2862, 0.294, 0.6264], ["O", 0.0605, 0.1402, 0.7101], ["O", 0.2148, 0.1077, 0.3395], ["Zr", 0.595, 0.6333, 0.4956], ["Zr", 0.8897, 0.8283, 0.3085], ["O", 0.7254, 0.006, 0.4883], ["Zr", 0.7876, 0.9549, 0.409], ["Si", 0.2961, 0.4442, 0.4245], ["O", 0.3556, 0.1481, 0.4984], ["O", 0.6477, 0.9063, 0.6402], ["O", 0.8772, 0.8657, 0.891], ["Zr", 0.4613, 0.2833, 0.6621], ["O", 0.4208, 0.1785, 0.5965], ["O", 0.4914, 0.7357, 0.4989], ["O", 0.4266, 0.0704, 0.2959], ["Si", 0.3419, 0.6312, 0.6462], ["Zr", 0.0172, 0.3916, 0.5811], ["O", 0.6997, 0.8169, 0.3463], ["O", 0.7081, 0.5141, 0.4697], ["O", 0.9597, 0.9241, 0.3847], ["Zr", 0.1851, 0.3426, 0.6805], ["Zr", 0.2704, 0.2542, 0.5479], ["O", 0.299, 0.7893, 0.3021], ["Zr", 0.0631, 0.4319, 0.8082], ["Zr", 0.9909, 0.36, 0.3607], ["Si", 0.9401, 0.8417, 0.8362], ["O", 0.1937, 0.363, 0.3729], ["Zr", 0.0919, 0.6292, 0.2894], ["Si", 0.8457, 0.8199, 0.7276], ["O", 0.8139, 0.9532, 0.7403], ["O", 0.4935, 0.1436, 0.7103], ["O", 0.8612, 0.3285, 0.417], ["Si", 0.8161, 0.4913, 0.6255], ["Zr", 0.5001, 0.9644, 0.6803], ["O", 0.0427, 0.994, 0.8124], ["O", 0.1391, 0.0362, 0.5614], ["O", 0.4673, 0.4282, 0.5225], ["O", 0.3191, 0.1553, 0.8077], ["H", 0.819, 0.9822, 0.2521], ["H", 0.2411, 0.6881, 0.2045], ["H", 0.5651, 0.9745, 0.2417], ["H", 0.6874, 0.6675, 0.2353], ["H", 0.7306, 0.9452, 0.8815], ["H", 0.6444, 0.1121, 0.8255], ["H", 0.0216, 0.195, 0.8727], ["H", 0.8618, 0.8064, 0.9213]]}, "structure_after_r2scan": {"lattice_angstrom": [[10.97, 0.0, 0.0], [-5.485, 9.5, 0.0], [0.0, 0.0, 25.301]], "sites_fractional": [["W", 0.168, 0.5845, 0.0647], ["S", 0.835, 0.2518, 0.0026], ["S", 0.835, 0.2515, 0.1267], ["W", 0.335, 0.9184, 0.0647], ["S", 0.0016, 0.5849, 0.0026], ["S", 0.0012, 0.5843, 0.1267], ["W", 0.1681, 0.0848, 0.0648], ["S", 0.8344, 0.75, 0.0041], ["S", 0.835, 0.7517, 0.1269], ["W", 0.3346, 0.418, 0.0647], ["S", 0.0019, 0.0852, 0.0026], ["S", 0.0018, 0.0855, 0.1268], ["W", 0.502, 0.7517, 0.0645], ["S", 0.1683, 0.4183, 0.0025], ["S", 0.1681, 0.4178, 0.1266], ["W", 0.5015, 0.2513, 0.0649], ["S", 0.168, 0.918, 0.0027], ["S", 0.1687, 0.9184, 0.127], ["W", 0.6671, 0.5836, 0.0653], ["S", 0.3348, 0.2513, 0.0028], ["S", 0.3347, 0.2515, 0.1269], ["W", 0.8352, 0.9191, 0.0648], ["S", 0.5016, 0.5845, 0.0028], ["S", 0.5008, 0.5848, 0.1271], ["W", 0.6682, 0.0847, 0.0646], ["S", 0.3349, 0.7515, 0.0026], ["S", 0.3357, 0.7518, 0.1263], ["W", 0.8347, 0.4184, 0.0647], ["S", 0.5014, 0.0849, 0.0026], ["S", 0.5018, 0.0846, 0.1268], ["W", 0.0023, 0.7512, 0.065], ["S", 0.6677, 0.418, 0.0029], ["S", 0.668, 0.4175, 0.1271], ["W", 0.0019, 0.2517, 0.0646], ["S", 0.6687, 0.9184, 0.0025], ["S", 0.6685, 0.9184, 0.1267], ["Si", 0.0765, 0.7445, 0.5479], ["O", 0.4917, 0.9028, 0.7487], ["O", 0.9942, 0.1071, 0.4691], ["Zr", 0.6868, 0.3018, 0.741], ["O", 0.7919, 0.779, 0.7939], ["Zr", 0.1136, 0.1792, 0.3987], ["O", 0.357, 0.5755, 0.693], ["O", 0.8603, 0.8857, 0.6549], ["O", 0.6047, 0.4253, 0.7592], ["O", 0.9558, 0.543, 0.653], ["Zr", 0.6115, 0.9285, 0.5487], ["O", 0.8587, 0.0579, 0.5715], ["O", 0.714, 0.7893, 0.5575], ["Zr", 0.586, 0.5956, 0.3334], ["Zr", 0.6024, 0.1258, 0.4338], ["Zr", 0.2643, 0.9465, 0.3433], ["O", 0.4897, 0.6413, 0.8006], ["O", 0.6636, 0.9635, 0.8496], ["O", 0.0822, 0.8081, 0.6069], ["O", 0.0694, 0.8216, 0.3005], ["O", 0.2708, 0.3252, 0.4538], ["O", 0.4454, 0.6577, 0.3239], ["O", 0.0555, 0.2586, 0.8407], ["O", 0.8929, 0.2965, 0.5153], ["O", 0.8644, 0.362, 0.7798], ["O", 0.9743, 0.5811, 0.4386], ["O", 0.6588, 0.7176, 0.7146], ["O", 0.1245, 0.8476, 0.4116], ["Zr", 0.4936, 0.5181, 0.744], ["O", 0.9414, 0.1889, 0.3778], ["O", 0.2304, 0.5558, 0.4602], ["O", 0.6778, 0.3779, 0.664], ["Zr", 0.6382, 0.7001, 0.6325], ["O", 0.3282, 0.3165, 0.7215], ["Si", 0.1219, 0.7203, 0.8252], ["O", 0.9607, 0.7735, 0.5177], ["Zr", 0.613, 0.8428, 0.7863], ["O", 0.1667, 0.3949, 0.759], ["Zr", 0.3655, 0.0292, 0.7822], ["O", 0.2401, 0.9299, 0.7202], ["O", 0.9921, 0.7461, 0.8404], ["Zr", 0.3704, 0.037, 0.5405], ["O", 0.5994, 0.9434, 0.2575], ["O", 0.7681, 0.8041, 0.4507], ["O", 0.7127, 0.143, 0.6961], ["O", 0.1095, 0.5901, 0.8601], ["O", 0.1561, 0.5833, 0.2277], ["O", 0.4615, 0.6939, 0.5991], ["Si", 0.9227, 0.1598, 0.5156], ["Zr", 0.5056, 0.8571, 0.3258], ["O", 0.945, 0.7762, 0.7188], ["Zr", 0.8478, 0.0802, 0.6689], ["O", 0.466, 0.1724, 0.4021], ["O", 0.7833, 0.6322, 0.6125], ["O", 0.6439, 0.0161, 0.3806], ["Zr", 0.4445, 0.2643, 0.3263], ["O", 0.5325, 0.5018, 0.6592], ["O", 0.9715, 0.2886, 0.6485], ["O", 0.9004, 0.9911, 0.2572], ["O", 0.0361, 0.5838, 0.54], ["Zr", 0.9077, 0.7365, 0.4274], ["O", 0.4985, 0.0033, 0.4957], ["Zr", 0.2133, 0.7272, 0.4367], ["O", 0.0842, 0.2841, 0.5461], ["O", 0.6139, 0.2787, 0.4914], ["Zr", 0.1497, 0.188, 0.7793], ["Zr", 0.9384, 0.8931, 0.5788], ["O", 0.7302, 0.6811, 0.2659], ["O", 0.4672, 0.5665, 0.4238], ["O", 0.9376, 0.4477, 0.3115], ["O", 0.809, 0.6713, 0.36], ["O", 0.3076, 0.7763, 0.6578], ["O", 0.1016, 0.6483, 0.765], ["O", 0.2677, 0.8659, 0.8308], ["Zr", 0.0994, 0.7472, 0.6918], ["Zr", 0.8197, 0.436, 0.49], ["O", 0.4956, 0.0006, 0.5936], ["O", 0.1918, 0.5179, 0.6181], ["O", 0.4857, 0.4298, 0.2841], ["O", 0.5551, 0.4221, 0.3792], ["O", 0.3729, 0.8749, 0.3931], ["O", 0.7984, 0.408, 0.5754], ["O", 0.2249, 0.8311, 0.5163], ["Zr", 0.4977, 0.3494, 0.4555], ["O", 0.1507, 0.6159, 0.3666], ["O", 0.581, 0.1593, 0.8044], ["O", 0.2809, 0.3169, 0.6227], ["O", 0.0549, 0.1519, 0.7054], ["O", 0.2385, 0.1417, 0.3477], ["Zr", 0.5964, 0.6559, 0.4933], ["Zr", 0.894, 0.8526, 0.3067], ["O", 0.7529, 0.053, 0.4842], ["Zr", 0.7969, 0.9788, 0.4086], ["Si", 0.2953, 0.4764, 0.4277], ["O", 0.3353, 0.162, 0.4926], ["O", 0.6451, 0.9174, 0.642], ["O", 0.8712, 0.8739, 0.8909], ["Zr", 0.4473, 0.2926, 0.6592], ["O", 0.4059, 0.1936, 0.5915], ["O", 0.5128, 0.777, 0.4974], ["O", 0.4337, 0.0887, 0.3015], ["Si", 0.335, 0.6501, 0.641], ["Zr", 0.9979, 0.4087, 0.584], ["O", 0.7066, 0.8395, 0.3447], ["O", 0.7168, 0.5466, 0.4692], ["O", 0.9691, 0.96, 0.3799], ["Zr", 0.1784, 0.3611, 0.6775], ["Zr", 0.2604, 0.2615, 0.545], ["O", 0.3029, 0.813, 0.2969], ["Zr", 0.051, 0.4368, 0.8069], ["Zr", 0.9829, 0.4058, 0.3788], ["Si", 0.9259, 0.8479, 0.8346], ["O", 0.1893, 0.3959, 0.3776], ["Zr", 0.1013, 0.6459, 0.2912], ["Si", 0.8312, 0.8279, 0.7272], ["O", 0.8066, 0.9663, 0.7396], ["O", 0.4796, 0.1489, 0.7066], ["O", 0.7954, 0.3143, 0.4211], ["Si", 0.8013, 0.4981, 0.6273], ["Zr", 0.5088, 0.9833, 0.6745], ["O", 0.0297, 0.9979, 0.8086], ["O", 0.1213, 0.0531, 0.5638], ["O", 0.4675, 0.4512, 0.5229], ["O", 0.3082, 0.163, 0.8034], ["H", 0.825, 0.0097, 0.2489], ["H", 0.2532, 0.6302, 0.2168], ["H", 0.5682, 0.001, 0.2399], ["H", 0.6901, 0.6868, 0.2328], ["H", 0.7002, 0.9518, 0.8827], ["H", 0.6281, 0.1207, 0.8254], ["H", 0.0008, 0.1921, 0.8679], ["H", 0.8577, 0.8119, 0.9203]]}, "definitions": "The barrier for holes is the channel's valence edge less the insulator's, and that for electrons is the insulator's conduction edge less the channel's. By our own rule, the glass's valence edge passes over one filled level for every 20 anions, which in oxides usually puts it 0.2 to 0.7 eV under the highest, and with nitrogen can put it further. Its conduction edge passes over up to as many empty levels that are spread over fewer than ten atoms.", "run_times": ["r²SCAN and HSE06 on the channel in our DFT code, 2 runs (3 to 12 atoms): 22 to 28 s each on 16 vCPUs (AMD EPYC, Intel Xeon).", "melt, quench and vibrations of the glass with PET-MAD, 6 runs (105 atoms): 1,976 to 2,163 s each on 4 vCPUs (AMD EPYC).", "r²SCAN relaxation of the glass in our DFT code, 6 runs (105 atoms): 172 to 545 s each on 16 vCPUs (AMD EPYC, Intel Xeon).", "levels of the glass in our DFT code, once with HSE06 and twice with dielectric-dependent PBE0, 6 runs (105 atoms): 219 to 463 s each on 16 vCPUs (AMD EPYC, Intel Xeon).", "melt and quench of the film with PET-MAD, 16 runs (132 atoms): 818 to 2,270 s each on 4 vCPUs (AMD EPYC, Intel Xeon).", "relaxation of the sheet on the film with PET-MAD and D3, 16 runs (168 atoms): 542 to 811 s each on 4 vCPUs (AMD EPYC).", "r²SCAN+rVV10 relaxation of the stack in our DFT code, 16 runs (168 atoms): 67 to 172 s each on 16 vCPUs (AMD EPYC, Intel Xeon)."]}